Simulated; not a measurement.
{"formula": "CeGdS3", "space_group": "Pnma", "property": "Bader charges", "method": {"name": "r²SCAN, with Bader's analysis of the density", "program": "our DFT code", "known_error": "In our tests on over 100 crystals, our DFT code's and VASP's mean charges of an element differed by 0.01 e in the median, and by about 0.3 e at most, in perchlorates, where our DFT code's match a calculation with all the electrons."}, "notes": ["A Bader charge is not an oxidation state: in a salt it's usually smaller, and in an alloy it also counts how the atoms share the space.", "Our own script averages the atoms' charges, and gives any maximum of the density on a bond between two like atoms of a non-metal or metalloid to those atoms.", "The remaining notes are on the crystal's structure and ground state.", "r²SCAN leaves the 4f electron of trivalent Ce at the Fermi level, which can make an insulator a metal. A partly filled 4f shell has several states in r²SCAN, and a calculation can end in one that is up to 0.1 eV per atom above the lowest.", "Beside the open 4f shell of trivalent Ce, Eu or Yb, the gap in r²SCAN usually opens at the 4f levels, and was 4 to 8 times too narrow in our tests on five oxides.", "r²SCAN can choose the wrong magnetic order, or give one to a crystal that really has none."], "caution": "The crystal's structure or ground state is in some doubt; see the notes after the results.", "values": {"mean_charges_e": {"Ce": 1.88, "Gd": 1.93, "S": -1.27}, "mean_basin_volumes_Å3": {"Ce": 19.6, "Gd": 16.6, "S": 26.8}}, "structure": {"cell": {"a": 7.455, "b": 4.034, "c": 15.486}, "sites": [["Ce", "4c", 0.1423, 0.25, 0.202], ["Gd", "4c", 0.2676, 0.25, 0.9564], ["S", "4c", 0.012, 0.25, 0.3945], ["S", "4c", 0.1498, 0.25, 0.7829], ["S", "4c", 0.3734, 0.25, 0.5636]], "relaxed_in": "r²SCAN", "starting_structure": "a guess, made by putting other elements into another crystal's structure, and relaxing or resizing it with learned potentials"}, "ground_state": {"method": "r²SCAN", "program": "our DFT code", "energy_above_hull_meV_per_atom": 0, "magnetic_order": "ferrimagnetic", "kind_of_order_is_decided_in_this_method": false}, "notes_on_the_results": {"notes": ["The remaining notes are on the crystal's structure and ground state.", "Learned potentials relaxed some other structures of this formula and put them higher, and DFT didn't calculate them, so one may still be lower.", "The magnetic order is undecided, since the lowest states are too close to rank with confidence.", "A distortion to a lower symmetry shifts atoms by up to 0.02 Å, which is averaged out in the structure that is given."]}, "run_times": {"this_property": ["Our DFT code, r²SCAN single point with Bader charges (40 atoms, 108 k-points, spin-polarised): 30 min on 32 vCPUs (Intel Xeon)."]}}